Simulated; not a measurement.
{"formula": "Ag3OsBr2F6", "space_group": "C2/m", "property": "Mössbauer parameters", "of": {"nucleus": "189Os"}, "method": {"name": "r²SCAN", "program": "dft", "known_error": "These runs use the DFT code's usual PAW data, as the ground state did."}, "notes": ["The parameters are for atoms at rest. Velocities are for the γ ray of 36.2 keV. The coupling is eQVzz, for the ground level's tabulated quadrupole moment Q of +860 mb (Stone, IAEA, INDC(NDS)-0833, 2021).", "The hyperfine field rests on the calculated magnetic order, leaves out its orbital and dipolar parts, which can be as large, and isn't given as a value. It has hardly been tested at this nucleus, and may be several times off.", "The isomer shift is against a source of ¹⁸⁹Ir, from the density at the nucleus by a straight line that is fitted to the measured shifts of 5 sites. So few sites, none of them in an alloy, make the known error itself unsure, and three of them are complex ions, which we calculated in salts of our own choice. We haven't compared this nucleus's calculated couplings with measured ones.", "Spin–orbit coupling is left out, which can move the gradients at and beside Os. In our tests it moved some heavy elements' by next to nothing, and Bi's in Bi₂Se₃ by over half.", "The gradients are those of the magnetic state, whose order, uneven filling of the orbitals or slight distortion can give a site a gradient or an asymmetry that the structure's symmetry forbids.", "The gradient at Os depends on how its open d shell is filled, which spin–orbit coupling, left out here, can change. In our tests on four salts of Fe with nearly degenerate d orbitals, the splittings were mostly 1.6 to 3 times too large.", "Where the asymmetry is near 1, the signs and Vzz's axis say little.", "The remaining notes are on the crystal's structure and ground state.", "With spin–orbit coupling a gap in r²SCAN is usually too narrow, so it needn't be nearer the real one than the gap without.", "The magnetic orders were compared without spin–orbit coupling, which is strong on Os, and can change which is lowest.", "r²SCAN can choose the wrong magnetic order, or give one to a crystal that really has none."], "caution": "The crystal's structure or ground state is in some doubt; see the notes after the results.", "values": {"sites": {"Os": {"isomer_shift_mm_per_s": 0.31, "quadrupole_coupling_mm_per_s": 3.46, "Vzz_1e21_V_per_m2": 4.86, "asymmetry": 0.86, "Vzz_axis": "at 52° to its shortest bond (to F)", "contact_hyperfine_field_T": null}}}, "structure": {"cell": {"a": 13.687, "b": 7.046, "c": 4.649, "beta": 91.29}, "sites": [["Ag", "2a", 0, 0, 0], ["Ag", "4f", 0.25, 0.25, 0.5], ["Os", "2d", 0, 0.5, 0.5], ["Br", "4i", 0.1867, 0, 0.1353], ["F", "4i", 0.3876, 0, 0.7289], ["F", "8j", 0.0603, 0.3069, 0.725]], "relaxed_in": "r²SCAN", "starting_structure": "a calculated one from the Alexandria database"}, "ground_state": {"method": "r²SCAN", "program": "dft", "energy_above_hull_meV_per_atom": 0, "magnetic_order": "antiferromagnetic"}, "notes_on_the_results": {"notes": ["At Os the calculation gives a contact hyperfine field of size 126.6 T.", "By Löwdin's projections in the DFT code, Os's d orbitals hold 5.38 electrons, and dxy + dx²−y² − (dxz + dyz)/2 − dz² is −0.03, with z along the axis of Vzz. These counts move charge from anions to cations, so they compare only between sites with like neighbours, and to about 0.03 electron. A positive imbalance makes Vzz more positive, but uneven p orbitals, which aren't counted, often outweigh it.", "The remaining notes are on the crystal's structure and ground state.", "Without a U, the gap in r²SCAN of a compound with moments on an open d shell can be several times too narrow."]}, "run_times": {"this_property": ["r²SCAN single point with electric field gradients (24 atoms, 96 k-points, spin-polarised): 44 s on 16 vCPUs (Intel Xeon).", "r²SCAN single point (24 atoms, 96 k-points, spin-polarised): 65 s on 16 vCPUs (Intel Xeon).", "Together these used 29 vCPU-minutes."]}}